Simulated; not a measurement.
{"series": "Oxygen vacancies in amorphous In–Ga–Zn oxides in which Zn is 1/6 of the cations", "what_changes": "how much of the rest is Ga, in place of In, and the rate of cooling where the members' names differ in it", "about": "These values are gathered from the members' own records, and the series may have further members that aren't given here. A pair of members is compared in the methods that have both. The methods disagree on it if two put it in opposite orders, each by more than any stated margin, and it's otherwise too close to tell if one is within that margin. Signs are counted likewise. A percentage is null where the mean size is within the margin. Agreement between methods doesn't show that they're right.", "quantities": [{"quantity": "the share of sites that aren't at charge +2 with the Fermi level at the conduction edge, before any hop, in %", "methods_and_checks": ["Plane-wave PAW DFT, in periodic amorphous cells of about 72 metal atoms that a learned potential quenched and r²SCAN relaxed. r²SCAN found the structures, and the hybrids are single points there. DD-PBE0 has 1/ε∞ of exact exchange, and HISS is a double range-separated hybrid. \"HSE06, relaxed\" is no single point, but has each structure converged again in HSE06. At each charge DFT relaxed starting structures about the site, and for a full shell that stayed there a learned potential proposed more. The lowest form at the site was taken, which needn't be the lowest in the cell. Where hops were searched, it then settled, step by step, into any lower minimum that it reaches with its electrons kept, either over less than 0.2 eV or, if that minimum is no hop away, by a way no higher than its lowest hop. Values are for the settled form unless they say otherwise. A vacancy lies at that O site of the perfect film which is left over when all O are matched to those by the least movement, so it can move while trapped electrons stay on some of the same metals. An ionised one often settles at another site, and its main level then includes that move. Annealing, which wasn't done, would let an ionised one find lower sites and the glass close up further about it, and so raise its levels. A formation energy has the Fermi level at the conduction edge, counts O from ½O₂ and H from ½H₂ at rest, and has Kumagai and Oba's correction for a charge's images. A level (q/q′) is the Fermi level at which those charges tie. Levels are counted from the same method's conduction edge in the perfect cell, with its atoms at rest, so a negative one is in the gap and a positive one in the band. A site that traps nothing in r²SCAN counts as a donor in the hybrids too, in which no search was made. From each method's conduction edge, 29 levels lay on average 0.57 eV higher in r²SCAN than in the RPA with G₀W₀'s edge, and 0.40 higher in HSE06 (19 and 14% of G₀W₀'s gap). DD-PBE0's and HISS's differed from the RPA's by 2 and 5% of it (root mean squares), though their gaps are 17% wider. In a larger sample r²SCAN's offset from the RPA was about 60% greater in Ga₂O₃ than in In-rich films, and HSE06's 35% (from seven and eight levels), so both probably understate a fall in levels with Ga. Shallow forms may ionise in a larger cell, and are commonest in films with little Ga. We found no measured thermodynamic level or formation energy of this defect in an amorphous film, so those and their trends with composition are unchecked. In crystalline ZnO, each method makes the vacancy deep, with no stable +1 charge, as is observed. Its filled level's depth there was 32% (1.0 eV) less than its absorption peak's energy in HSE06, which misses our bar of 0.8 eV, and 9 to 11% less in DD-PBE0 and HISS. With no bar set, 53 neutral vacancies' filled levels in amorphous InGaZnO₄ were compared with the mean optical depths of states in two sorts of transistor, which were put down to vacancies only by comparison with DFT. On average HSE06's were 17 and 31% too shallow, DD-PBE0's 36 and 13% too deep, and HISS's within 15%. HSE06's gap of amorphous InGaZnO₄ is 21% under measured ones, and DD-PBE0's and HISS's are 8 to 9% over."], "members": [{"member": "In:Ga:Zn = 5:0:1, cooled at 30 K/ps", "note": "Of 28 sites.", "r²SCAN": 4.0, "HSE06": 4.0, "DD-PBE0": 14.0, "HISS": 25.0}, {"member": "In:Ga:Zn = 4:1:1, cooled at 10 K/ps", "note": "Of 28 sites.", "r²SCAN": 0.0, "HSE06": 4.0, "DD-PBE0": 39.0, "HISS": 32.0}, {"member": "In:Ga:Zn = 3:2:1, cooled at 10 K/ps", "note": "Of 32 sites.", "r²SCAN": 3.0, "HSE06": 9.0, "DD-PBE0": 59.0, "HISS": 50.0}, {"member": "In:Ga:Zn = 2:3:1, cooled at 10 K/ps", "note": "Of 32 sites.", "r²SCAN": 19.0, "HSE06": 38.0, "DD-PBE0": 81.0, "HISS": 62.0}, {"member": "In:Ga:Zn = 1:4:1, cooled at 10 K/ps", "note": "Of 32 sites.", "r²SCAN": 50.0, "HSE06": 62.0, "DD-PBE0": 100.0, "HISS": 88.0}, {"member": "In:Ga:Zn = 0:5:1, cooled at 10 K/ps", "note": "Of 32 sites.", "r²SCAN": 66.0, "HSE06": 84.0, "DD-PBE0": 100.0, "HISS": 100.0}], "agreement": {"margin": 13.0, "all methods": {"on_each_member's_sign": {"agree": 3, "disagree": 0, "too_close_to_tell": 3}, "on_each_pair's_order": {"agree": 10, "disagree": 0, "too_close_to_tell": 5}}, "HSE06 against r²SCAN": {"on_each_member's_sign": {"agree": 3, "disagree": 0, "too_close_to_tell": 3}, "on_each_pair's_order": {"agree": 12, "disagree": 0, "too_close_to_tell": 3}, "mean_difference": 9.83, "mean_absolute_difference_as_percent_of_the_mean_size": 41.5, "mean_absolute_difference_in_changes_between_members_as_percent_of_their_mean_size": 29.4}, "DD-PBE0 against r²SCAN": {"on_each_member's_sign": {"agree": 3, "disagree": 0, "too_close_to_tell": 3}, "on_each_pair's_order": {"agree": 11, "disagree": 0, "too_close_to_tell": 4}, "mean_difference": 41.8, "mean_absolute_difference_as_percent_of_the_mean_size": 176.8, "mean_absolute_difference_in_changes_between_members_as_percent_of_their_mean_size": 69.3}, "HISS against r²SCAN": {"on_each_member's_sign": {"agree": 3, "disagree": 0, "too_close_to_tell": 3}, "on_each_pair's_order": {"agree": 10, "disagree": 0, "too_close_to_tell": 5}, "mean_difference": 35.8, "mean_absolute_difference_as_percent_of_the_mean_size": 151.4, "mean_absolute_difference_in_changes_between_members_as_percent_of_their_mean_size": 34.4}}}, {"quantity": "the mean over sites of the formation energy at charge +2, in eV", "methods_and_checks": ["Plane-wave PAW DFT, in periodic amorphous cells of about 72 metal atoms that a learned potential quenched and r²SCAN relaxed. r²SCAN found the structures, and the hybrids are single points there. DD-PBE0 has 1/ε∞ of exact exchange, and HISS is a double range-separated hybrid. \"HSE06, relaxed\" is no single point, but has each structure converged again in HSE06. At each charge DFT relaxed starting structures about the site, and for a full shell that stayed there a learned potential proposed more. The lowest form at the site was taken, which needn't be the lowest in the cell. Where hops were searched, it then settled, step by step, into any lower minimum that it reaches with its electrons kept, either over less than 0.2 eV or, if that minimum is no hop away, by a way no higher than its lowest hop. Values are for the settled form unless they say otherwise. A vacancy lies at that O site of the perfect film which is left over when all O are matched to those by the least movement, so it can move while trapped electrons stay on some of the same metals. An ionised one often settles at another site, and its main level then includes that move. Annealing, which wasn't done, would let an ionised one find lower sites and the glass close up further about it, and so raise its levels. A formation energy has the Fermi level at the conduction edge, counts O from ½O₂ and H from ½H₂ at rest, and has Kumagai and Oba's correction for a charge's images. A level (q/q′) is the Fermi level at which those charges tie. Levels are counted from the same method's conduction edge in the perfect cell, with its atoms at rest, so a negative one is in the gap and a positive one in the band. A site that has no such form, as one that traps nothing, has no value. Two sites of a cell that give the same values, as where they lead to one form, count once. The methods share their sites, so they can agree on a difference that is only the sites' scatter, and the margin is only about one standard error of a difference. From each method's conduction edge, 29 levels lay on average 0.57 eV higher in r²SCAN than in the RPA with G₀W₀'s edge, and 0.40 higher in HSE06 (19 and 14% of G₀W₀'s gap). DD-PBE0's and HISS's differed from the RPA's by 2 and 5% of it (root mean squares), though their gaps are 17% wider. In a larger sample r²SCAN's offset from the RPA was about 60% greater in Ga₂O₃ than in In-rich films, and HSE06's 35% (from seven and eight levels), so both probably understate a fall in levels with Ga. Shallow forms may ionise in a larger cell, and are commonest in films with little Ga. We found no measured thermodynamic level or formation energy of this defect in an amorphous film, so those and their trends with composition are unchecked. In crystalline ZnO, each method makes the vacancy deep, with no stable +1 charge, as is observed. Its filled level's depth there was 32% (1.0 eV) less than its absorption peak's energy in HSE06, which misses our bar of 0.8 eV, and 9 to 11% less in DD-PBE0 and HISS. With no bar set, 53 neutral vacancies' filled levels in amorphous InGaZnO₄ were compared with the mean optical depths of states in two sorts of transistor, which were put down to vacancies only by comparison with DFT. On average HSE06's were 17 and 31% too shallow, DD-PBE0's 36 and 13% too deep, and HISS's within 15%. HSE06's gap of amorphous InGaZnO₄ is 21% under measured ones, and DD-PBE0's and HISS's are 8 to 9% over."], "members": [{"member": "In:Ga:Zn = 5:0:1, cooled at 30 K/ps", "note": "Over 27 of 28 sites, with a standard error of about 0.12.", "r²SCAN": 1.79, "HSE06": 1.82, "DD-PBE0": 2.39, "HISS": 2.82, "HSE06, relaxed": 1.89}, {"member": "In:Ga:Zn = 4:1:1, cooled at 10 K/ps", "note": "Over 28 of 28 sites, with a standard error of about 0.11.", "r²SCAN": 2.39, "HSE06": 2.53, "DD-PBE0": 3.21, "HISS": 3.59, "HSE06, relaxed": 2.61}, {"member": "In:Ga:Zn = 3:2:1, cooled at 10 K/ps", "note": "Over 32 of 32 sites, with a standard error of about 0.10.", "r²SCAN": 2.76, "HSE06": 2.92, "DD-PBE0": 3.69, "HISS": 3.99, "HSE06, relaxed": 3.0}, {"member": "In:Ga:Zn = 2:3:1, cooled at 10 K/ps", "note": "Over 32 of 32 sites, with a standard error of about 0.14.", "r²SCAN": 3.06, "HSE06": 3.27, "DD-PBE0": 4.17, "HISS": 4.31, "HSE06, relaxed": 3.35}, {"member": "In:Ga:Zn = 1:4:1, cooled at 10 K/ps", "note": "Over 32 of 32 sites, with a standard error of about 0.12.", "r²SCAN": 3.8, "HSE06": 4.04, "DD-PBE0": 5.05, "HISS": 5.09, "HSE06, relaxed": 4.1}, {"member": "In:Ga:Zn = 0:5:1, cooled at 10 K/ps", "note": "Over 32 of 32 sites, with a standard error of about 0.11.", "r²SCAN": 4.35, "HSE06": 4.71, "DD-PBE0": 5.88, "HISS": 5.79, "HSE06, relaxed": 4.75}], "agreement": {"margin": 0.2, "all methods": {"on_each_member's_sign": {"agree": 6, "disagree": 0}, "on_each_pair's_order": {"agree": 15, "disagree": 0}}, "HSE06 against r²SCAN": {"on_each_member's_sign": {"agree": 6, "disagree": 0}, "on_each_pair's_order": {"agree": 15, "disagree": 0}, "mean_difference": 0.19, "mean_absolute_difference_as_percent_of_the_mean_size": 6.3, "mean_absolute_difference_in_changes_between_members_as_percent_of_their_mean_size": 11.5}, "DD-PBE0 against r²SCAN": {"on_each_member's_sign": {"agree": 6, "disagree": 0}, "on_each_pair's_order": {"agree": 15, "disagree": 0}, "mean_difference": 1.04, "mean_absolute_difference_as_percent_of_the_mean_size": 34.4, "mean_absolute_difference_in_changes_between_members_as_percent_of_their_mean_size": 35.3}, "HISS against r²SCAN": {"on_each_member's_sign": {"agree": 6, "disagree": 0}, "on_each_pair's_order": {"agree": 15, "disagree": 0}, "mean_difference": 1.24, "mean_absolute_difference_as_percent_of_the_mean_size": 41.0, "mean_absolute_difference_in_changes_between_members_as_percent_of_their_mean_size": 13.5}, "HSE06, relaxed against r²SCAN": {"on_each_member's_sign": {"agree": 6, "disagree": 0}, "on_each_pair's_order": {"agree": 15, "disagree": 0}, "mean_difference": 0.258, "mean_absolute_difference_as_percent_of_the_mean_size": 8.5, "mean_absolute_difference_in_changes_between_members_as_percent_of_their_mean_size": 10.3}}}, {"quantity": "the mean over sites of the level (+2/0) from the conduction edge, in eV", "methods_and_checks": ["Plane-wave PAW DFT, in periodic amorphous cells of about 72 metal atoms that a learned potential quenched and r²SCAN relaxed. r²SCAN found the structures, and the hybrids are single points there. DD-PBE0 has 1/ε∞ of exact exchange, and HISS is a double range-separated hybrid. \"HSE06, relaxed\" is no single point, but has each structure converged again in HSE06. At each charge DFT relaxed starting structures about the site, and for a full shell that stayed there a learned potential proposed more. The lowest form at the site was taken, which needn't be the lowest in the cell. Where hops were searched, it then settled, step by step, into any lower minimum that it reaches with its electrons kept, either over less than 0.2 eV or, if that minimum is no hop away, by a way no higher than its lowest hop. Values are for the settled form unless they say otherwise. A vacancy lies at that O site of the perfect film which is left over when all O are matched to those by the least movement, so it can move while trapped electrons stay on some of the same metals. An ionised one often settles at another site, and its main level then includes that move. Annealing, which wasn't done, would let an ionised one find lower sites and the glass close up further about it, and so raise its levels. A formation energy has the Fermi level at the conduction edge, counts O from ½O₂ and H from ½H₂ at rest, and has Kumagai and Oba's correction for a charge's images. A level (q/q′) is the Fermi level at which those charges tie. Levels are counted from the same method's conduction edge in the perfect cell, with its atoms at rest, so a negative one is in the gap and a positive one in the band. A site that has no such form, as one that traps nothing, has no value. Two sites of a cell that give the same values, as where they lead to one form, count once. The methods share their sites, so they can agree on a difference that is only the sites' scatter, and the margin is only about one standard error of a difference. From each method's conduction edge, 29 levels lay on average 0.57 eV higher in r²SCAN than in the RPA with G₀W₀'s edge, and 0.40 higher in HSE06 (19 and 14% of G₀W₀'s gap). DD-PBE0's and HISS's differed from the RPA's by 2 and 5% of it (root mean squares), though their gaps are 17% wider. In a larger sample r²SCAN's offset from the RPA was about 60% greater in Ga₂O₃ than in In-rich films, and HSE06's 35% (from seven and eight levels), so both probably understate a fall in levels with Ga. Shallow forms may ionise in a larger cell, and are commonest in films with little Ga. We found no measured thermodynamic level or formation energy of this defect in an amorphous film, so those and their trends with composition are unchecked. In crystalline ZnO, each method makes the vacancy deep, with no stable +1 charge, as is observed. Its filled level's depth there was 32% (1.0 eV) less than its absorption peak's energy in HSE06, which misses our bar of 0.8 eV, and 9 to 11% less in DD-PBE0 and HISS. With no bar set, 53 neutral vacancies' filled levels in amorphous InGaZnO₄ were compared with the mean optical depths of states in two sorts of transistor, which were put down to vacancies only by comparison with DFT. On average HSE06's were 17 and 31% too shallow, DD-PBE0's 36 and 13% too deep, and HISS's within 15%. HSE06's gap of amorphous InGaZnO₄ is 21% under measured ones, and DD-PBE0's and HISS's are 8 to 9% over."], "members": [{"member": "In:Ga:Zn = 5:0:1, cooled at 30 K/ps", "note": "Over 19 of 28 sites, with a standard error of about 0.11. It leaves out the 7 at which r²SCAN traps nothing, which probably lowers it. At 1 of the film's sites the form at charge 0 lies over 1 eV above another trap that its search found, and such sites raise the mean. At 11 of those 19 sites it rests on a form that is shallow in r²SCAN, with a filled level over the conduction edge or within 0.3 eV of it, and half or more of such forms ionised in a larger cell.", "r²SCAN": 0.76, "HSE06": 0.66, "DD-PBE0": 0.38, "HISS": 0.41, "HSE06, relaxed": 0.62}, {"member": "In:Ga:Zn = 4:1:1, cooled at 10 K/ps", "note": "Over 22 of 28 sites, with a standard error of about 0.07. It leaves out the 5 at which r²SCAN traps nothing, which probably lowers it. At 1 of the film's sites the form at charge 0 lies over 1 eV above another trap that its search found, and such sites raise the mean. At 6 of those 22 sites it rests on a form that is shallow in r²SCAN, with a filled level over the conduction edge or within 0.3 eV of it, and half or more of such forms ionised in a larger cell.", "r²SCAN": 0.6, "HSE06": 0.43, "DD-PBE0": 0.11, "HISS": 0.13, "HSE06, relaxed": 0.37}, {"member": "In:Ga:Zn = 3:2:1, cooled at 10 K/ps", "note": "Over 29 of 32 sites, with a standard error of about 0.06. At 1 of the film's sites the form at charge 0 lies over 1 eV above another trap that its search found, and such sites raise the mean. At 5 of those 29 sites it rests on a form that is shallow in r²SCAN, with a filled level over the conduction edge or within 0.3 eV of it, and half or more of such forms ionised in a larger cell.", "r²SCAN": 0.47, "HSE06": 0.3, "DD-PBE0": -0.06, "HISS": 0.0, "HSE06, relaxed": 0.25}, {"member": "In:Ga:Zn = 2:3:1, cooled at 10 K/ps", "note": "Over 32 of 32 sites, with a standard error of about 0.08. At 1 of those 32 sites it rests on a form that is shallow in r²SCAN, with a filled level over the conduction edge or within 0.3 eV of it, and half or more of such forms ionised in a larger cell.", "r²SCAN": 0.3, "HSE06": 0.09, "DD-PBE0": -0.32, "HISS": -0.22, "HSE06, relaxed": 0.05}, {"member": "In:Ga:Zn = 1:4:1, cooled at 10 K/ps", "note": "Over 32 of 32 sites, with a standard error of about 0.07. At 1 of those 32 sites it rests on a form that is shallow in r²SCAN, with a filled level over the conduction edge or within 0.3 eV of it, and half or more of such forms ionised in a larger cell.", "r²SCAN": 0.04, "HSE06": -0.17, "DD-PBE0": -0.63, "HISS": -0.48, "HSE06, relaxed": -0.2}, {"member": "In:Ga:Zn = 0:5:1, cooled at 10 K/ps", "note": "Over 32 of 32 sites, with a standard error of about 0.06.", "r²SCAN": -0.18, "HSE06": -0.45, "DD-PBE0": -0.98, "HISS": -0.81, "HSE06, relaxed": -0.47}], "agreement": {"margin": 0.15, "all methods": {"on_each_member's_sign": {"agree": 2, "disagree": 1, "too_close_to_tell": 3}, "on_each_pair's_order": {"agree": 14, "disagree": 0, "too_close_to_tell": 1}}, "HSE06 against r²SCAN": {"on_each_member's_sign": {"agree": 4, "disagree": 0, "too_close_to_tell": 2}, "on_each_pair's_order": {"agree": 14, "disagree": 0, "too_close_to_tell": 1}, "mean_difference": -0.188, "mean_absolute_difference_as_percent_of_the_mean_size": 48.1, "mean_absolute_difference_in_changes_between_members_as_percent_of_their_mean_size": 15.4}, "DD-PBE0 against r²SCAN": {"on_each_member's_sign": {"agree": 2, "disagree": 1, "too_close_to_tell": 3}, "on_each_pair's_order": {"agree": 14, "disagree": 0, "too_close_to_tell": 1}, "mean_difference": -0.582, "mean_absolute_difference_as_percent_of_the_mean_size": 148.5, "mean_absolute_difference_in_changes_between_members_as_percent_of_their_mean_size": 41.7}, "HISS against r²SCAN": {"on_each_member's_sign": {"agree": 2, "disagree": 1, "too_close_to_tell": 3}, "on_each_pair's_order": {"agree": 14, "disagree": 0, "too_close_to_tell": 1}, "mean_difference": -0.493, "mean_absolute_difference_as_percent_of_the_mean_size": 126.0, "mean_absolute_difference_in_changes_between_members_as_percent_of_their_mean_size": 24.4}, "HSE06, relaxed against r²SCAN": {"on_each_member's_sign": {"agree": 4, "disagree": 0, "too_close_to_tell": 2}, "on_each_pair's_order": {"agree": 14, "disagree": 0, "too_close_to_tell": 1}, "mean_difference": -0.228, "mean_absolute_difference_as_percent_of_the_mean_size": 58.3, "mean_absolute_difference_in_changes_between_members_as_percent_of_their_mean_size": 13.0}}}, {"quantity": "the mean over sites of the level (+2/0) from the conduction edge once each charge has made the most downhill of its lowest few hops, if any, in eV", "methods_and_checks": ["Plane-wave PAW DFT, in periodic amorphous cells of about 72 metal atoms that a learned potential quenched and r²SCAN relaxed. r²SCAN found the structures, and the hybrids are single points there. DD-PBE0 has 1/ε∞ of exact exchange, and HISS is a double range-separated hybrid. \"HSE06, relaxed\" is no single point, but has each structure converged again in HSE06. At each charge DFT relaxed starting structures about the site, and for a full shell that stayed there a learned potential proposed more. The lowest form at the site was taken, which needn't be the lowest in the cell. Where hops were searched, it then settled, step by step, into any lower minimum that it reaches with its electrons kept, either over less than 0.2 eV or, if that minimum is no hop away, by a way no higher than its lowest hop. Values are for the settled form unless they say otherwise. A vacancy lies at that O site of the perfect film which is left over when all O are matched to those by the least movement, so it can move while trapped electrons stay on some of the same metals. An ionised one often settles at another site, and its main level then includes that move. Annealing, which wasn't done, would let an ionised one find lower sites and the glass close up further about it, and so raise its levels. A formation energy has the Fermi level at the conduction edge, counts O from ½O₂ and H from ½H₂ at rest, and has Kumagai and Oba's correction for a charge's images. A level (q/q′) is the Fermi level at which those charges tie. Levels are counted from the same method's conduction edge in the perfect cell, with its atoms at rest, so a negative one is in the gap and a positive one in the band. A site that has no such form, as one that traps nothing, has no value. Two sites of a cell that give the same values, as where they lead to one form, count once. The methods share their sites, so they can agree on a difference that is only the sites' scatter, and the margin is only about one standard error of a difference. From each method's conduction edge, 29 levels lay on average 0.57 eV higher in r²SCAN than in the RPA with G₀W₀'s edge, and 0.40 higher in HSE06 (19 and 14% of G₀W₀'s gap). DD-PBE0's and HISS's differed from the RPA's by 2 and 5% of it (root mean squares), though their gaps are 17% wider. In a larger sample r²SCAN's offset from the RPA was about 60% greater in Ga₂O₃ than in In-rich films, and HSE06's 35% (from seven and eight levels), so both probably understate a fall in levels with Ga. Shallow forms may ionise in a larger cell, and are commonest in films with little Ga. We found no measured thermodynamic level or formation energy of this defect in an amorphous film, so those and their trends with composition are unchecked. In crystalline ZnO, each method makes the vacancy deep, with no stable +1 charge, as is observed. Its filled level's depth there was 32% (1.0 eV) less than its absorption peak's energy in HSE06, which misses our bar of 0.8 eV, and 9 to 11% less in DD-PBE0 and HISS. With no bar set, 53 neutral vacancies' filled levels in amorphous InGaZnO₄ were compared with the mean optical depths of states in two sorts of transistor, which were put down to vacancies only by comparison with DFT. On average HSE06's were 17 and 31% too shallow, DD-PBE0's 36 and 13% too deep, and HISS's within 15%. HSE06's gap of amorphous InGaZnO₄ is 21% under measured ones, and DD-PBE0's and HISS's are 8 to 9% over."], "members": [{"member": "In:Ga:Zn = 5:0:1, cooled at 30 K/ps", "note": "Over 19 of 28 sites, with a standard error of about 0.09. It leaves out the 7 at which r²SCAN traps nothing, which probably lowers it. At 1 of the film's sites the form at charge 0 lies over 1 eV above another trap that its search found, and such sites raise the mean. At 12 of those 19 sites it rests on a form that is shallow in r²SCAN, with a filled level over the conduction edge or within 0.3 eV of it, and half or more of such forms ionised in a larger cell.", "r²SCAN": 0.92, "HSE06": 0.83, "DD-PBE0": 0.55, "HISS": 0.6, "HSE06, relaxed": 0.79}, {"member": "In:Ga:Zn = 4:1:1, cooled at 10 K/ps", "note": "Over 21 of 28 sites, with a standard error of about 0.06. It leaves out the 5 at which r²SCAN traps nothing, which probably lowers it. At 1 of the film's sites the form at charge 0 lies over 1 eV above another trap that its search found, and such sites raise the mean. At 5 of those 21 sites it rests on a form that is shallow in r²SCAN, with a filled level over the conduction edge or within 0.3 eV of it, and half or more of such forms ionised in a larger cell.", "r²SCAN": 0.83, "HSE06": 0.67, "DD-PBE0": 0.35, "HISS": 0.4, "HSE06, relaxed": 0.62}, {"member": "In:Ga:Zn = 3:2:1, cooled at 10 K/ps", "note": "Over 28 of 32 sites, with a standard error of about 0.05. At 1 of the film's sites the form at charge 0 lies over 1 eV above another trap that its search found, and such sites raise the mean. At 5 of those 28 sites it rests on a form that is shallow in r²SCAN, with a filled level over the conduction edge or within 0.3 eV of it, and half or more of such forms ionised in a larger cell.", "r²SCAN": 0.67, "HSE06": 0.5, "DD-PBE0": 0.14, "HISS": 0.21, "HSE06, relaxed": 0.46}, {"member": "In:Ga:Zn = 2:3:1, cooled at 10 K/ps", "note": "Over 32 of 32 sites, with a standard error of about 0.06. At 1 of those 32 sites it rests on a form that is shallow in r²SCAN, with a filled level over the conduction edge or within 0.3 eV of it, and half or more of such forms ionised in a larger cell.", "r²SCAN": 0.41, "HSE06": 0.21, "DD-PBE0": -0.21, "HISS": -0.09, "HSE06, relaxed": 0.17}, {"member": "In:Ga:Zn = 1:4:1, cooled at 10 K/ps", "note": "Over 30 of 32 sites, with a standard error of about 0.06. At 1 of those 30 sites it rests on a form that is shallow in r²SCAN, with a filled level over the conduction edge or within 0.3 eV of it, and half or more of such forms ionised in a larger cell.", "r²SCAN": 0.11, "HSE06": -0.11, "DD-PBE0": -0.57, "HISS": -0.42, "HSE06, relaxed": -0.14}, {"member": "In:Ga:Zn = 0:5:1, cooled at 10 K/ps", "note": "Over 32 of 32 sites, with a standard error of about 0.06.", "r²SCAN": -0.15, "HSE06": -0.41, "DD-PBE0": -0.93, "HISS": -0.74, "HSE06, relaxed": -0.43}], "agreement": {"margin": 0.13, "all methods": {"on_each_member's_sign": {"agree": 4, "disagree": 1, "too_close_to_tell": 1}, "on_each_pair's_order": {"agree": 14, "disagree": 0, "too_close_to_tell": 1}}, "HSE06 against r²SCAN": {"on_each_member's_sign": {"agree": 5, "disagree": 0, "too_close_to_tell": 1}, "on_each_pair's_order": {"agree": 14, "disagree": 0, "too_close_to_tell": 1}, "mean_difference": -0.183, "mean_absolute_difference_as_percent_of_the_mean_size": 35.6, "mean_absolute_difference_in_changes_between_members_as_percent_of_their_mean_size": 13.6}, "DD-PBE0 against r²SCAN": {"on_each_member's_sign": {"agree": 4, "disagree": 1, "too_close_to_tell": 1}, "on_each_pair's_order": {"agree": 14, "disagree": 0, "too_close_to_tell": 1}, "mean_difference": -0.577, "mean_absolute_difference_as_percent_of_the_mean_size": 112.0, "mean_absolute_difference_in_changes_between_members_as_percent_of_their_mean_size": 35.3}, "HISS against r²SCAN": {"on_each_member's_sign": {"agree": 4, "disagree": 0, "too_close_to_tell": 2}, "on_each_pair's_order": {"agree": 14, "disagree": 0, "too_close_to_tell": 1}, "mean_difference": -0.472, "mean_absolute_difference_as_percent_of_the_mean_size": 91.6, "mean_absolute_difference_in_changes_between_members_as_percent_of_their_mean_size": 21.8}, "HSE06, relaxed against r²SCAN": {"on_each_member's_sign": {"agree": 5, "disagree": 0, "too_close_to_tell": 1}, "on_each_pair's_order": {"agree": 14, "disagree": 0, "too_close_to_tell": 1}, "mean_difference": -0.22, "mean_absolute_difference_as_percent_of_the_mean_size": 42.7, "mean_absolute_difference_in_changes_between_members_as_percent_of_their_mean_size": 11.6}}}, {"quantity": "the mean over sites of the formation energy at charge 0, in eV", "methods_and_checks": ["Plane-wave PAW DFT, in periodic amorphous cells of about 72 metal atoms that a learned potential quenched and r²SCAN relaxed. r²SCAN found the structures, and the hybrids are single points there. DD-PBE0 has 1/ε∞ of exact exchange, and HISS is a double range-separated hybrid. \"HSE06, relaxed\" is no single point, but has each structure converged again in HSE06. At each charge DFT relaxed starting structures about the site, and for a full shell that stayed there a learned potential proposed more. The lowest form at the site was taken, which needn't be the lowest in the cell. Where hops were searched, it then settled, step by step, into any lower minimum that it reaches with its electrons kept, either over less than 0.2 eV or, if that minimum is no hop away, by a way no higher than its lowest hop. Values are for the settled form unless they say otherwise. A vacancy lies at that O site of the perfect film which is left over when all O are matched to those by the least movement, so it can move while trapped electrons stay on some of the same metals. An ionised one often settles at another site, and its main level then includes that move. Annealing, which wasn't done, would let an ionised one find lower sites and the glass close up further about it, and so raise its levels. A formation energy has the Fermi level at the conduction edge, counts O from ½O₂ and H from ½H₂ at rest, and has Kumagai and Oba's correction for a charge's images. A level (q/q′) is the Fermi level at which those charges tie. Levels are counted from the same method's conduction edge in the perfect cell, with its atoms at rest, so a negative one is in the gap and a positive one in the band. A site that has no such form, as one that traps nothing, has no value. Two sites of a cell that give the same values, as where they lead to one form, count once. The methods share their sites, so they can agree on a difference that is only the sites' scatter, and the margin is only about one standard error of a difference. From each method's conduction edge, 29 levels lay on average 0.57 eV higher in r²SCAN than in the RPA with G₀W₀'s edge, and 0.40 higher in HSE06 (19 and 14% of G₀W₀'s gap). DD-PBE0's and HISS's differed from the RPA's by 2 and 5% of it (root mean squares), though their gaps are 17% wider. In a larger sample r²SCAN's offset from the RPA was about 60% greater in Ga₂O₃ than in In-rich films, and HSE06's 35% (from seven and eight levels), so both probably understate a fall in levels with Ga. Shallow forms may ionise in a larger cell, and are commonest in films with little Ga. We found no measured thermodynamic level or formation energy of this defect in an amorphous film, so those and their trends with composition are unchecked. In crystalline ZnO, each method makes the vacancy deep, with no stable +1 charge, as is observed. Its filled level's depth there was 32% (1.0 eV) less than its absorption peak's energy in HSE06, which misses our bar of 0.8 eV, and 9 to 11% less in DD-PBE0 and HISS. With no bar set, 53 neutral vacancies' filled levels in amorphous InGaZnO₄ were compared with the mean optical depths of states in two sorts of transistor, which were put down to vacancies only by comparison with DFT. On average HSE06's were 17 and 31% too shallow, DD-PBE0's 36 and 13% too deep, and HISS's within 15%. HSE06's gap of amorphous InGaZnO₄ is 21% under measured ones, and DD-PBE0's and HISS's are 8 to 9% over."], "members": [{"member": "In:Ga:Zn = 5:0:1, cooled at 30 K/ps", "note": "Over 19 of 28 sites, with a standard error of about 0.13. At 1 of the film's sites the form at charge 0 lies over 1 eV above another trap that its search found, and such sites raise the mean. At 11 of those 19 sites it rests on a form that is shallow in r²SCAN, with a filled level over the conduction edge or within 0.3 eV of it, and half or more of such forms ionised in a larger cell.", "r²SCAN": 3.35, "HSE06": 3.16, "DD-PBE0": 3.17, "HISS": 3.67, "HSE06, relaxed": 3.15}, {"member": "In:Ga:Zn = 4:1:1, cooled at 10 K/ps", "note": "Over 22 of 28 sites, with a standard error of about 0.06. At 1 of the film's sites the form at charge 0 lies over 1 eV above another trap that its search found, and such sites raise the mean. At 6 of those 22 sites it rests on a form that is shallow in r²SCAN, with a filled level over the conduction edge or within 0.3 eV of it, and half or more of such forms ionised in a larger cell.", "r²SCAN": 3.65, "HSE06": 3.44, "DD-PBE0": 3.48, "HISS": 3.92, "HSE06, relaxed": 3.43}, {"member": "In:Ga:Zn = 3:2:1, cooled at 10 K/ps", "note": "Over 29 of 32 sites, with a standard error of about 0.07. At 1 of the film's sites the form at charge 0 lies over 1 eV above another trap that its search found, and such sites raise the mean. At 5 of those 29 sites it rests on a form that is shallow in r²SCAN, with a filled level over the conduction edge or within 0.3 eV of it, and half or more of such forms ionised in a larger cell.", "r²SCAN": 3.73, "HSE06": 3.54, "DD-PBE0": 3.59, "HISS": 4.01, "HSE06, relaxed": 3.54}, {"member": "In:Ga:Zn = 2:3:1, cooled at 10 K/ps", "note": "Over 32 of 32 sites, with a standard error of about 0.08. At 1 of those 32 sites it rests on a form that is shallow in r²SCAN, with a filled level over the conduction edge or within 0.3 eV of it, and half or more of such forms ionised in a larger cell.", "r²SCAN": 3.66, "HSE06": 3.46, "DD-PBE0": 3.53, "HISS": 3.88, "HSE06, relaxed": 3.46}, {"member": "In:Ga:Zn = 1:4:1, cooled at 10 K/ps", "note": "Over 32 of 32 sites, with a standard error of about 0.07. At 1 of those 32 sites it rests on a form that is shallow in r²SCAN, with a filled level over the conduction edge or within 0.3 eV of it, and half or more of such forms ionised in a larger cell.", "r²SCAN": 3.88, "HSE06": 3.71, "DD-PBE0": 3.8, "HISS": 4.12, "HSE06, relaxed": 3.7}, {"member": "In:Ga:Zn = 0:5:1, cooled at 10 K/ps", "note": "Over 32 of 32 sites, with a standard error of about 0.07.", "r²SCAN": 3.98, "HSE06": 3.8, "DD-PBE0": 3.91, "HISS": 4.17, "HSE06, relaxed": 3.8}], "agreement": {"margin": 0.18, "all methods": {"on_each_member's_sign": {"agree": 6, "disagree": 0}, "on_each_pair's_order": {"agree": 9, "disagree": 0, "too_close_to_tell": 6}}, "HSE06 against r²SCAN": {"on_each_member's_sign": {"agree": 6, "disagree": 0}, "on_each_pair's_order": {"agree": 10, "disagree": 0, "too_close_to_tell": 5}, "mean_difference": -0.19, "mean_absolute_difference_as_percent_of_the_mean_size": 5.1, "mean_absolute_difference_in_changes_between_members_as_percent_of_their_mean_size": 6.6}, "DD-PBE0 against r²SCAN": {"on_each_member's_sign": {"agree": 6, "disagree": 0}, "on_each_pair's_order": {"agree": 10, "disagree": 0, "too_close_to_tell": 5}, "mean_difference": -0.128, "mean_absolute_difference_as_percent_of_the_mean_size": 3.5, "mean_absolute_difference_in_changes_between_members_as_percent_of_their_mean_size": 21.2}, "HISS against r²SCAN": {"on_each_member's_sign": {"agree": 6, "disagree": 0}, "on_each_pair's_order": {"agree": 9, "disagree": 0, "too_close_to_tell": 6}, "mean_difference": 0.253, "mean_absolute_difference_as_percent_of_the_mean_size": 6.8, "mean_absolute_difference_in_changes_between_members_as_percent_of_their_mean_size": 22.0}, "HSE06, relaxed against r²SCAN": {"on_each_member's_sign": {"agree": 6, "disagree": 0}, "on_each_pair's_order": {"agree": 10, "disagree": 0, "too_close_to_tell": 5}, "mean_difference": -0.195, "mean_absolute_difference_as_percent_of_the_mean_size": 5.3, "mean_absolute_difference_in_changes_between_members_as_percent_of_their_mean_size": 6.9}}}, {"quantity": "the mean over sites of the trapped electrons' Kohn–Sham level, where it's the highest filled one, at charge 0, from the conduction edge, in eV", "methods_and_checks": ["Plane-wave PAW DFT, in periodic amorphous cells of about 72 metal atoms that a learned potential quenched and r²SCAN relaxed. r²SCAN found the structures, and the hybrids are single points there. DD-PBE0 has 1/ε∞ of exact exchange, and HISS is a double range-separated hybrid. \"HSE06, relaxed\" is no single point, but has each structure converged again in HSE06. At each charge DFT relaxed starting structures about the site, and for a full shell that stayed there a learned potential proposed more. The lowest form at the site was taken, which needn't be the lowest in the cell. Where hops were searched, it then settled, step by step, into any lower minimum that it reaches with its electrons kept, either over less than 0.2 eV or, if that minimum is no hop away, by a way no higher than its lowest hop. Values are for the settled form unless they say otherwise. A vacancy lies at that O site of the perfect film which is left over when all O are matched to those by the least movement, so it can move while trapped electrons stay on some of the same metals. An ionised one often settles at another site, and its main level then includes that move. Annealing, which wasn't done, would let an ionised one find lower sites and the glass close up further about it, and so raise its levels. A formation energy has the Fermi level at the conduction edge, counts O from ½O₂ and H from ½H₂ at rest, and has Kumagai and Oba's correction for a charge's images. A level (q/q′) is the Fermi level at which those charges tie. Levels are counted from the same method's conduction edge in the perfect cell, with its atoms at rest, so a negative one is in the gap and a positive one in the band. A site that has no such form, as one that traps nothing, has no value. Two sites of a cell that give the same values, as where they lead to one form, count once. The methods share their sites, so they can agree on a difference that is only the sites' scatter, and the margin is only about one standard error of a difference. From each method's conduction edge, 29 levels lay on average 0.57 eV higher in r²SCAN than in the RPA with G₀W₀'s edge, and 0.40 higher in HSE06 (19 and 14% of G₀W₀'s gap). DD-PBE0's and HISS's differed from the RPA's by 2 and 5% of it (root mean squares), though their gaps are 17% wider. In a larger sample r²SCAN's offset from the RPA was about 60% greater in Ga₂O₃ than in In-rich films, and HSE06's 35% (from seven and eight levels), so both probably understate a fall in levels with Ga. Shallow forms may ionise in a larger cell, and are commonest in films with little Ga. We found no measured thermodynamic level or formation energy of this defect in an amorphous film, so those and their trends with composition are unchecked. In crystalline ZnO, each method makes the vacancy deep, with no stable +1 charge, as is observed. Its filled level's depth there was 32% (1.0 eV) less than its absorption peak's energy in HSE06, which misses our bar of 0.8 eV, and 9 to 11% less in DD-PBE0 and HISS. With no bar set, 53 neutral vacancies' filled levels in amorphous InGaZnO₄ were compared with the mean optical depths of states in two sorts of transistor, which were put down to vacancies only by comparison with DFT. On average HSE06's were 17 and 31% too shallow, DD-PBE0's 36 and 13% too deep, and HISS's within 15%. HSE06's gap of amorphous InGaZnO₄ is 21% under measured ones, and DD-PBE0's and HISS's are 8 to 9% over."], "members": [{"member": "In:Ga:Zn = 5:0:1, cooled at 30 K/ps", "note": "Over 18 of 28 sites, with a standard error of about 0.08. It leaves out any site whose level is buried in the valence band in one of these methods, and so may be too shallow. At 11 of those 18 sites it rests on a form that is shallow in r²SCAN, with a filled level over the conduction edge or within 0.3 eV of it, and half or more of such forms ionised in a larger cell.", "r²SCAN": -0.25, "HSE06": -0.69, "DD-PBE0": -1.28, "HISS": -1.11, "HSE06, relaxed": -0.86}, {"member": "In:Ga:Zn = 4:1:1, cooled at 10 K/ps", "note": "Over 22 of 28 sites, with a standard error of about 0.08. It leaves out any site whose level is buried in the valence band in one of these methods, and so may be too shallow. At 6 of those 22 sites it rests on a form that is shallow in r²SCAN, with a filled level over the conduction edge or within 0.3 eV of it, and half or more of such forms ionised in a larger cell.", "r²SCAN": -0.47, "HSE06": -0.98, "DD-PBE0": -1.67, "HISS": -1.45, "HSE06, relaxed": -1.12}, {"member": "In:Ga:Zn = 3:2:1, cooled at 10 K/ps", "note": "Over 29 of 32 sites, with a standard error of about 0.07. It leaves out any site whose level is buried in the valence band in one of these methods, and so may be too shallow. At 5 of those 29 sites it rests on a form that is shallow in r²SCAN, with a filled level over the conduction edge or within 0.3 eV of it, and half or more of such forms ionised in a larger cell.", "r²SCAN": -0.55, "HSE06": -1.08, "DD-PBE0": -1.84, "HISS": -1.56, "HSE06, relaxed": -1.22}, {"member": "In:Ga:Zn = 2:3:1, cooled at 10 K/ps", "note": "Over 30 of 32 sites, with a standard error of about 0.09. It leaves out any site whose level is buried in the valence band in one of these methods, and so may be too shallow. At 1 of those 30 sites it rests on a form that is shallow in r²SCAN, with a filled level over the conduction edge or within 0.3 eV of it, and half or more of such forms ionised in a larger cell.", "r²SCAN": -0.91, "HSE06": -1.53, "DD-PBE0": -2.43, "HISS": -2.08, "HSE06, relaxed": -1.62}, {"member": "In:Ga:Zn = 1:4:1, cooled at 10 K/ps", "note": "Over 29 of 32 sites, with a standard error of about 0.08. It leaves out any site whose level is buried in the valence band in one of these methods, and so may be too shallow. At 1 of those 29 sites it rests on a form that is shallow in r²SCAN, with a filled level over the conduction edge or within 0.3 eV of it, and half or more of such forms ionised in a larger cell.", "r²SCAN": -1.28, "HSE06": -1.96, "DD-PBE0": -2.98, "HISS": -2.57, "HSE06, relaxed": -2.01}, {"member": "In:Ga:Zn = 0:5:1, cooled at 10 K/ps", "note": "Over 29 of 32 sites, with a standard error of about 0.06. It leaves out any site whose level is buried in the valence band in one of these methods, and so may be too shallow.", "r²SCAN": -1.65, "HSE06": -2.42, "DD-PBE0": -3.58, "HISS": -3.09, "HSE06, relaxed": -2.43}], "agreement": {"margin": 0.13, "all methods": {"on_each_member's_sign": {"agree": 6, "disagree": 0}, "on_each_pair's_order": {"agree": 14, "disagree": 0, "too_close_to_tell": 1}}, "HSE06 against r²SCAN": {"on_each_member's_sign": {"agree": 6, "disagree": 0}, "on_each_pair's_order": {"agree": 14, "disagree": 0, "too_close_to_tell": 1}, "mean_difference": -0.592, "mean_absolute_difference_as_percent_of_the_mean_size": 69.5, "mean_absolute_difference_in_changes_between_members_as_percent_of_their_mean_size": 23.0}, "DD-PBE0 against r²SCAN": {"on_each_member's_sign": {"agree": 6, "disagree": 0}, "on_each_pair's_order": {"agree": 14, "disagree": 0, "too_close_to_tell": 1}, "mean_difference": -1.45, "mean_absolute_difference_as_percent_of_the_mean_size": 169.7, "mean_absolute_difference_in_changes_between_members_as_percent_of_their_mean_size": 63.6}, "HISS against r²SCAN": {"on_each_member's_sign": {"agree": 6, "disagree": 0}, "on_each_pair's_order": {"agree": 14, "disagree": 0, "too_close_to_tell": 1}, "mean_difference": -1.12, "mean_absolute_difference_as_percent_of_the_mean_size": 132.1, "mean_absolute_difference_in_changes_between_members_as_percent_of_their_mean_size": 40.8}, "HSE06, relaxed against r²SCAN": {"on_each_member's_sign": {"agree": 6, "disagree": 0}, "on_each_pair's_order": {"agree": 14, "disagree": 0, "too_close_to_tell": 1}, "mean_difference": -0.692, "mean_absolute_difference_as_percent_of_the_mean_size": 81.2, "mean_absolute_difference_in_changes_between_members_as_percent_of_their_mean_size": 11.5}}}, {"quantity": "the mean over sites of the level (+2/0) from the conduction edge with both charges at the chosen site, before any settling elsewhere, in eV", "methods_and_checks": ["Plane-wave PAW DFT, in periodic amorphous cells of about 72 metal atoms that a learned potential quenched and r²SCAN relaxed. r²SCAN found the structures, and the hybrids are single points there. DD-PBE0 has 1/ε∞ of exact exchange, and HISS is a double range-separated hybrid. \"HSE06, relaxed\" is no single point, but has each structure converged again in HSE06. At each charge DFT relaxed starting structures about the site, and for a full shell that stayed there a learned potential proposed more. The lowest form at the site was taken, which needn't be the lowest in the cell. Where hops were searched, it then settled, step by step, into any lower minimum that it reaches with its electrons kept, either over less than 0.2 eV or, if that minimum is no hop away, by a way no higher than its lowest hop. Values are for the settled form unless they say otherwise. A vacancy lies at that O site of the perfect film which is left over when all O are matched to those by the least movement, so it can move while trapped electrons stay on some of the same metals. An ionised one often settles at another site, and its main level then includes that move. Annealing, which wasn't done, would let an ionised one find lower sites and the glass close up further about it, and so raise its levels. A formation energy has the Fermi level at the conduction edge, counts O from ½O₂ and H from ½H₂ at rest, and has Kumagai and Oba's correction for a charge's images. A level (q/q′) is the Fermi level at which those charges tie. Levels are counted from the same method's conduction edge in the perfect cell, with its atoms at rest, so a negative one is in the gap and a positive one in the band. A site that has no such form, as one that traps nothing, has no value. Two sites of a cell that give the same values, as where they lead to one form, count once. The methods share their sites, so they can agree on a difference that is only the sites' scatter, and the margin is only about one standard error of a difference. From each method's conduction edge, 29 levels lay on average 0.57 eV higher in r²SCAN than in the RPA with G₀W₀'s edge, and 0.40 higher in HSE06 (19 and 14% of G₀W₀'s gap). DD-PBE0's and HISS's differed from the RPA's by 2 and 5% of it (root mean squares), though their gaps are 17% wider. In a larger sample r²SCAN's offset from the RPA was about 60% greater in Ga₂O₃ than in In-rich films, and HSE06's 35% (from seven and eight levels), so both probably understate a fall in levels with Ga. Shallow forms may ionise in a larger cell, and are commonest in films with little Ga. We found no measured thermodynamic level or formation energy of this defect in an amorphous film, so those and their trends with composition are unchecked. In crystalline ZnO, each method makes the vacancy deep, with no stable +1 charge, as is observed. Its filled level's depth there was 32% (1.0 eV) less than its absorption peak's energy in HSE06, which misses our bar of 0.8 eV, and 9 to 11% less in DD-PBE0 and HISS. With no bar set, 53 neutral vacancies' filled levels in amorphous InGaZnO₄ were compared with the mean optical depths of states in two sorts of transistor, which were put down to vacancies only by comparison with DFT. On average HSE06's were 17 and 31% too shallow, DD-PBE0's 36 and 13% too deep, and HISS's within 15%. HSE06's gap of amorphous InGaZnO₄ is 21% under measured ones, and DD-PBE0's and HISS's are 8 to 9% over."], "members": [{"member": "In:Ga:Zn = 5:0:1, cooled at 30 K/ps", "note": "Over 17 of 28 sites, with a standard error of about 0.11. It leaves out the 7 at which r²SCAN traps nothing, which probably lowers it. At 1 of the film's sites the form at charge 0 lies over 1 eV above another trap that its search found, and such sites raise the mean. At 9 of those 17 sites it rests on a form that is shallow in r²SCAN, with a filled level over the conduction edge or within 0.3 eV of it, and half or more of such forms ionised in a larger cell.", "r²SCAN": 0.48, "HSE06": 0.35, "DD-PBE0": 0.07, "HISS": 0.07, "HSE06, relaxed": 0.31}, {"member": "In:Ga:Zn = 4:1:1, cooled at 10 K/ps", "note": "Over 21 of 28 sites, with a standard error of about 0.07. It leaves out the 5 at which r²SCAN traps nothing, which probably lowers it. At 1 of the film's sites the form at charge 0 lies over 1 eV above another trap that its search found, and such sites raise the mean. At 6 of those 21 sites it rests on a form that is shallow in r²SCAN, with a filled level over the conduction edge or within 0.3 eV of it, and half or more of such forms ionised in a larger cell.", "r²SCAN": 0.4, "HSE06": 0.23, "DD-PBE0": -0.09, "HISS": -0.07, "HSE06, relaxed": 0.18}, {"member": "In:Ga:Zn = 3:2:1, cooled at 10 K/ps", "note": "Over 28 of 32 sites, with a standard error of about 0.05. At 1 of the film's sites the form at charge 0 lies over 1 eV above another trap that its search found, and such sites raise the mean. At 5 of those 28 sites it rests on a form that is shallow in r²SCAN, with a filled level over the conduction edge or within 0.3 eV of it, and half or more of such forms ionised in a larger cell.", "r²SCAN": 0.31, "HSE06": 0.12, "DD-PBE0": -0.24, "HISS": -0.19, "HSE06, relaxed": 0.08}, {"member": "In:Ga:Zn = 2:3:1, cooled at 10 K/ps", "note": "Over 32 of 32 sites, with a standard error of about 0.07. At 1 of those 32 sites it rests on a form that is shallow in r²SCAN, with a filled level over the conduction edge or within 0.3 eV of it, and half or more of such forms ionised in a larger cell.", "r²SCAN": 0.13, "HSE06": -0.08, "DD-PBE0": -0.49, "HISS": -0.39, "HSE06, relaxed": -0.12}, {"member": "In:Ga:Zn = 1:4:1, cooled at 10 K/ps", "note": "Over 31 of 32 sites, with a standard error of about 0.07. At 1 of those 31 sites it rests on a form that is shallow in r²SCAN, with a filled level over the conduction edge or within 0.3 eV of it, and half or more of such forms ionised in a larger cell.", "r²SCAN": -0.11, "HSE06": -0.33, "DD-PBE0": -0.79, "HISS": -0.66, "HSE06, relaxed": -0.36}, {"member": "In:Ga:Zn = 0:5:1, cooled at 10 K/ps", "note": "Over 30 of 32 sites, with a standard error of about 0.05.", "r²SCAN": -0.41, "HSE06": -0.68, "DD-PBE0": -1.21, "HISS": -1.05, "HSE06, relaxed": -0.7}], "agreement": {"margin": 0.15, "all methods": {"on_each_member's_sign": {"agree": 1, "disagree": 1, "too_close_to_tell": 4}, "on_each_pair's_order": {"agree": 13, "disagree": 0, "too_close_to_tell": 2}}, "HSE06 against r²SCAN": {"on_each_member's_sign": {"agree": 3, "disagree": 0, "too_close_to_tell": 3}, "on_each_pair's_order": {"agree": 13, "disagree": 0, "too_close_to_tell": 2}, "mean_difference": -0.198, "mean_absolute_difference_as_percent_of_the_mean_size": 64.7, "mean_absolute_difference_in_changes_between_members_as_percent_of_their_mean_size": 14.1}, "DD-PBE0 against r²SCAN": {"on_each_member's_sign": {"agree": 1, "disagree": 1, "too_close_to_tell": 4}, "on_each_pair's_order": {"agree": 13, "disagree": 0, "too_close_to_tell": 2}, "mean_difference": -0.592, "mean_absolute_difference_as_percent_of_the_mean_size": 192.9, "mean_absolute_difference_in_changes_between_members_as_percent_of_their_mean_size": 42.0}, "HISS against r²SCAN": {"on_each_member's_sign": {"agree": 1, "disagree": 1, "too_close_to_tell": 4}, "on_each_pair's_order": {"agree": 13, "disagree": 0, "too_close_to_tell": 2}, "mean_difference": -0.515, "mean_absolute_difference_as_percent_of_the_mean_size": 167.9, "mean_absolute_difference_in_changes_between_members_as_percent_of_their_mean_size": 22.9}, "HSE06, relaxed against r²SCAN": {"on_each_member's_sign": {"agree": 3, "disagree": 0, "too_close_to_tell": 3}, "on_each_pair's_order": {"agree": 13, "disagree": 0, "too_close_to_tell": 2}, "mean_difference": -0.235, "mean_absolute_difference_as_percent_of_the_mean_size": 76.6, "mean_absolute_difference_in_changes_between_members_as_percent_of_their_mean_size": 11.5}}}, {"quantity": "the mean over sites of the barrier of the lowest hop found at charge +2 (the vacancy moves), in eV", "methods_and_checks": ["Plane-wave PAW DFT, in periodic amorphous cells of about 72 metal atoms that a learned potential quenched and r²SCAN relaxed. r²SCAN found the structures, and the hybrids are single points there. DD-PBE0 has 1/ε∞ of exact exchange, and HISS is a double range-separated hybrid. \"HSE06, relaxed\" is no single point, but has each structure converged again in HSE06. At each charge DFT relaxed starting structures about the site, and for a full shell that stayed there a learned potential proposed more. The lowest form at the site was taken, which needn't be the lowest in the cell. Where hops were searched, it then settled, step by step, into any lower minimum that it reaches with its electrons kept, either over less than 0.2 eV or, if that minimum is no hop away, by a way no higher than its lowest hop. Values are for the settled form unless they say otherwise. A vacancy lies at that O site of the perfect film which is left over when all O are matched to those by the least movement, so it can move while trapped electrons stay on some of the same metals. An ionised one often settles at another site, and its main level then includes that move. Annealing, which wasn't done, would let an ionised one find lower sites and the glass close up further about it, and so raise its levels. A hop moves an O or H by over 1.5 Å to another site, or changes what an H is bonded to. It keeps any trapped electrons at every minimum and saddle on its way, and in r²SCAN has a barrier back of at least 0.15 eV. Its barrier is r²SCAN's highest saddle over the start, with no zero-point energy or correction for images. Where it has several, those within 0.1 eV of that one were tested too, and some lower ones, as where its prefactor is large. Its rate adds the waiting time over any of them that lengthens the wait by a quarter or more in some method. An untested one may still be the slowest. A rate is along that one way, and counts no time in any minimum but the start. A hop's end may fall further. A single hop may be undone, so these aren't the activation energies of diffusion. A hop is a site's lowest of its sort in r²SCAN, even where the defect would sooner ionise. A site has no value where none of that sort was converged, and may have none where its search suggests a lower one, so those that have one needn't be typical. Nor has it one in a method in which the hop is shallow, with a filled level at its start or a counted saddle over the conduction edge or within 0.3 eV of it. Two sites of a cell that give the same values, as where they lead to one form, count once. The methods share their sites, so they can agree on a difference that is only the sites' scatter, and the margin is only about one standard error of a difference. Against the RPA at the same structures, 36 barriers of defects with H were on average 12% lower in r²SCAN, and 7 to 8% in HSE06 and DD-PBE0, while HISS's scattered by 12%. For 24 of bare vacancies, the root mean square difference was 5% in HSE06 and DD-PBE0, 10% in r²SCAN and 14% in HISS. Converged again in cells eight times as large, in r²SCAN at the lower cutoff, 61 barriers moved by 0.10 eV (root mean square; 12% of their mean), and most where the defect rearranges the film widely. Nine more had saddles whose filled level lay over r²SCAN's conduction edge or within 0.3 eV of it, and at least four of those ionised. Even with their electrons kept at the defect, the nine fell by 25% on average (17% in HSE06 at those structures), and two by over 75%. We found no measured barrier or rate that is known to be this defect's, so these values are unchecked. Models of films' anneals and transistors' drift that were built on like calculations have missed their tests against measurements."], "members": [{"member": "In:Ga:Zn = 5:0:1, cooled at 30 K/ps", "note": "Over 21 of 28 sites, with a standard error of about 0.05.", "r²SCAN": 0.47, "HSE06": 0.49, "DD-PBE0": 0.49, "HISS": 0.52, "HSE06, relaxed": 0.49}, {"member": "In:Ga:Zn = 4:1:1, cooled at 10 K/ps", "note": "Over 25 of 28 sites, with a standard error of about 0.04.", "r²SCAN": 0.49, "HSE06": 0.52, "DD-PBE0": 0.52, "HISS": 0.56, "HSE06, relaxed": 0.52}, {"member": "In:Ga:Zn = 3:2:1, cooled at 10 K/ps", "note": "Over 27 of 32 sites, with a standard error of about 0.06.", "r²SCAN": 0.56, "HSE06": 0.59, "DD-PBE0": 0.6, "HISS": 0.64, "HSE06, relaxed": 0.59}, {"member": "In:Ga:Zn = 2:3:1, cooled at 10 K/ps", "note": "Over 31 of 32 sites, with a standard error of about 0.08.", "r²SCAN": 0.63, "HSE06": 0.63, "DD-PBE0": 0.64, "HISS": 0.66, "HSE06, relaxed": 0.64}, {"member": "In:Ga:Zn = 1:4:1, cooled at 10 K/ps", "note": "Over 30 of 32 sites, with a standard error of about 0.05.", "r²SCAN": 0.62, "HSE06": 0.63, "DD-PBE0": 0.65, "HISS": 0.67, "HSE06, relaxed": 0.63}, {"member": "In:Ga:Zn = 0:5:1, cooled at 10 K/ps", "note": "Over 28 of 32 sites, with a standard error of about 0.07.", "r²SCAN": 0.64, "HSE06": 0.65, "DD-PBE0": 0.66, "HISS": 0.67, "HSE06, relaxed": 0.65}], "agreement": {"margin": 0.12, "all methods": {"on_each_member's_sign": {"agree": 6, "disagree": 0}, "on_each_pair's_order": {"agree": 3, "disagree": 0, "too_close_to_tell": 12}}, "HSE06 against r²SCAN": {"on_each_member's_sign": {"agree": 6, "disagree": 0}, "on_each_pair's_order": {"agree": 4, "disagree": 0, "too_close_to_tell": 11}, "mean_difference": 0.0167, "mean_absolute_difference_as_percent_of_the_mean_size": 2.9, "mean_absolute_difference_in_changes_between_members_as_percent_of_their_mean_size": null}, "DD-PBE0 against r²SCAN": {"on_each_member's_sign": {"agree": 6, "disagree": 0}, "on_each_pair's_order": {"agree": 5, "disagree": 0, "too_close_to_tell": 10}, "mean_difference": 0.025, "mean_absolute_difference_as_percent_of_the_mean_size": 4.4, "mean_absolute_difference_in_changes_between_members_as_percent_of_their_mean_size": null}, "HISS against r²SCAN": {"on_each_member's_sign": {"agree": 6, "disagree": 0}, "on_each_pair's_order": {"agree": 3, "disagree": 0, "too_close_to_tell": 12}, "mean_difference": 0.0517, "mean_absolute_difference_as_percent_of_the_mean_size": 9.1, "mean_absolute_difference_in_changes_between_members_as_percent_of_their_mean_size": null}, "HSE06, relaxed against r²SCAN": {"on_each_member's_sign": {"agree": 6, "disagree": 0}, "on_each_pair's_order": {"agree": 4, "disagree": 0, "too_close_to_tell": 11}, "mean_difference": 0.0183, "mean_absolute_difference_as_percent_of_the_mean_size": 3.2, "mean_absolute_difference_in_changes_between_members_as_percent_of_their_mean_size": null}}}, {"quantity": "the mean over sites of log10 of the rate per second of the lowest hop found at charge +2 (the vacancy moves), at 400 °C", "methods_and_checks": ["Plane-wave PAW DFT, in periodic amorphous cells of about 72 metal atoms that a learned potential quenched and r²SCAN relaxed. r²SCAN found the structures, and the hybrids are single points there. DD-PBE0 has 1/ε∞ of exact exchange, and HISS is a double range-separated hybrid. \"HSE06, relaxed\" is no single point, but has each structure converged again in HSE06. At each charge DFT relaxed starting structures about the site, and for a full shell that stayed there a learned potential proposed more. The lowest form at the site was taken, which needn't be the lowest in the cell. Where hops were searched, it then settled, step by step, into any lower minimum that it reaches with its electrons kept, either over less than 0.2 eV or, if that minimum is no hop away, by a way no higher than its lowest hop. Values are for the settled form unless they say otherwise. A vacancy lies at that O site of the perfect film which is left over when all O are matched to those by the least movement, so it can move while trapped electrons stay on some of the same metals. An ionised one often settles at another site, and its main level then includes that move. Annealing, which wasn't done, would let an ionised one find lower sites and the glass close up further about it, and so raise its levels. A hop moves an O or H by over 1.5 Å to another site, or changes what an H is bonded to. It keeps any trapped electrons at every minimum and saddle on its way, and in r²SCAN has a barrier back of at least 0.15 eV. Its barrier is r²SCAN's highest saddle over the start, with no zero-point energy or correction for images. Where it has several, those within 0.1 eV of that one were tested too, and some lower ones, as where its prefactor is large. Its rate adds the waiting time over any of them that lengthens the wait by a quarter or more in some method. An untested one may still be the slowest. A rate is along that one way, and counts no time in any minimum but the start. A hop's end may fall further. A single hop may be undone, so these aren't the activation energies of diffusion. A hop is a site's lowest of its sort in r²SCAN, even where the defect would sooner ionise. A site has no value where none of that sort was converged, and may have none where its search suggests a lower one, so those that have one needn't be typical. Nor has it one in a method in which the hop is shallow, with a filled level at its start or a counted saddle over the conduction edge or within 0.3 eV of it. Rates are from harmonic transition-state theory with quantum modes and no thermal expansion, times Skodje and Truhlar's tunnelling factor for a parabolic barrier. A prefactor is one saddle's rate divided by exp(−barrier/kT), so it includes the zero-point energy, which the barrier leaves out. Every method's rate has r²SCAN's prefactor, in which any other mode within 15 cm⁻¹ of zero counts as 15. Two sites of a cell that give the same values, as where they lead to one form, count once. The methods share their sites, so they can agree on a difference that is only the sites' scatter, and the margin is only about one standard error of a difference. Against the RPA at the same structures, 36 barriers of defects with H were on average 12% lower in r²SCAN, and 7 to 8% in HSE06 and DD-PBE0, while HISS's scattered by 12%. For 24 of bare vacancies, the root mean square difference was 5% in HSE06 and DD-PBE0, 10% in r²SCAN and 14% in HISS. Converged again in cells eight times as large, in r²SCAN at the lower cutoff, 61 barriers moved by 0.10 eV (root mean square; 12% of their mean), and most where the defect rearranges the film widely. Nine more had saddles whose filled level lay over r²SCAN's conduction edge or within 0.3 eV of it, and at least four of those ionised. Even with their electrons kept at the defect, the nine fell by 25% on average (17% in HSE06 at those structures), and two by over 75%. We found no measured barrier or rate that is known to be this defect's, so these values are unchecked. Models of films' anneals and transistors' drift that were built on like calculations have missed their tests against measurements."], "members": [{"member": "In:Ga:Zn = 5:0:1, cooled at 30 K/ps", "note": "Over 21 of 28 sites, with a standard error of about 0.37. At 1 of the 28 sites the hop is too fast for the theory in some method, and the mean takes its formula's rate all the same, up to kT/h.", "r²SCAN": 9.3, "HSE06": 9.3, "DD-PBE0": 9.2, "HISS": 9.0, "HSE06, relaxed": 9.2}, {"member": "In:Ga:Zn = 4:1:1, cooled at 10 K/ps", "note": "Over 25 of 28 sites, with a standard error of about 0.30.", "r²SCAN": 9.2, "HSE06": 8.9, "DD-PBE0": 8.9, "HISS": 8.6, "HSE06, relaxed": 9.0}, {"member": "In:Ga:Zn = 3:2:1, cooled at 10 K/ps", "note": "Over 27 of 32 sites, with a standard error of about 0.42.", "r²SCAN": 8.7, "HSE06": 8.5, "DD-PBE0": 8.4, "HISS": 8.0, "HSE06, relaxed": 8.5}, {"member": "In:Ga:Zn = 2:3:1, cooled at 10 K/ps", "note": "Over 31 of 32 sites, with a standard error of about 0.57. At 1 of the 32 sites the hop is too fast for the theory in some method, and the mean takes its formula's rate all the same, up to kT/h.", "r²SCAN": 8.1, "HSE06": 8.0, "DD-PBE0": 8.0, "HISS": 7.7, "HSE06, relaxed": 8.0}, {"member": "In:Ga:Zn = 1:4:1, cooled at 10 K/ps", "note": "Over 30 of 32 sites, with a standard error of about 0.37.", "r²SCAN": 8.5, "HSE06": 8.3, "DD-PBE0": 8.2, "HISS": 7.9, "HSE06, relaxed": 8.3}, {"member": "In:Ga:Zn = 0:5:1, cooled at 10 K/ps", "note": "Over 28 of 32 sites, with a standard error of about 0.42.", "r²SCAN": 8.2, "HSE06": 8.2, "DD-PBE0": 8.1, "HISS": 8.0, "HSE06, relaxed": 8.2}], "agreement": {"margin": 0.8, "all methods": {"on_each_member's_sign": {"agree": 6, "disagree": 0}, "on_each_pair's_order": {"agree": 3, "disagree": 0, "too_close_to_tell": 12}}, "HSE06 against r²SCAN": {"on_each_member's_sign": {"agree": 6, "disagree": 0}, "on_each_pair's_order": {"agree": 3, "disagree": 0, "too_close_to_tell": 12}, "mean_difference": -0.133, "mean_absolute_difference_as_percent_of_the_mean_size": 1.5, "mean_absolute_difference_in_changes_between_members_as_percent_of_their_mean_size": null}, "DD-PBE0 against r²SCAN": {"on_each_member's_sign": {"agree": 6, "disagree": 0}, "on_each_pair's_order": {"agree": 3, "disagree": 0, "too_close_to_tell": 12}, "mean_difference": -0.2, "mean_absolute_difference_as_percent_of_the_mean_size": 2.3, "mean_absolute_difference_in_changes_between_members_as_percent_of_their_mean_size": null}, "HISS against r²SCAN": {"on_each_member's_sign": {"agree": 6, "disagree": 0}, "on_each_pair's_order": {"agree": 3, "disagree": 0, "too_close_to_tell": 12}, "mean_difference": -0.467, "mean_absolute_difference_as_percent_of_the_mean_size": 5.4, "mean_absolute_difference_in_changes_between_members_as_percent_of_their_mean_size": null}, "HSE06, relaxed against r²SCAN": {"on_each_member's_sign": {"agree": 6, "disagree": 0}, "on_each_pair's_order": {"agree": 3, "disagree": 0, "too_close_to_tell": 12}, "mean_difference": -0.133, "mean_absolute_difference_as_percent_of_the_mean_size": 1.5, "mean_absolute_difference_in_changes_between_members_as_percent_of_their_mean_size": null}}}, {"quantity": "the mean over sites of the barrier of the lowest hop found at charge 0 (the vacancy moves), in eV", "methods_and_checks": ["Plane-wave PAW DFT, in periodic amorphous cells of about 72 metal atoms that a learned potential quenched and r²SCAN relaxed. r²SCAN found the structures, and the hybrids are single points there. DD-PBE0 has 1/ε∞ of exact exchange, and HISS is a double range-separated hybrid. \"HSE06, relaxed\" is no single point, but has each structure converged again in HSE06. At each charge DFT relaxed starting structures about the site, and for a full shell that stayed there a learned potential proposed more. The lowest form at the site was taken, which needn't be the lowest in the cell. Where hops were searched, it then settled, step by step, into any lower minimum that it reaches with its electrons kept, either over less than 0.2 eV or, if that minimum is no hop away, by a way no higher than its lowest hop. Values are for the settled form unless they say otherwise. A vacancy lies at that O site of the perfect film which is left over when all O are matched to those by the least movement, so it can move while trapped electrons stay on some of the same metals. An ionised one often settles at another site, and its main level then includes that move. Annealing, which wasn't done, would let an ionised one find lower sites and the glass close up further about it, and so raise its levels. A hop moves an O or H by over 1.5 Å to another site, or changes what an H is bonded to. It keeps any trapped electrons at every minimum and saddle on its way, and in r²SCAN has a barrier back of at least 0.15 eV. Its barrier is r²SCAN's highest saddle over the start, with no zero-point energy or correction for images. Where it has several, those within 0.1 eV of that one were tested too, and some lower ones, as where its prefactor is large. Its rate adds the waiting time over any of them that lengthens the wait by a quarter or more in some method. An untested one may still be the slowest. A rate is along that one way, and counts no time in any minimum but the start. A hop's end may fall further. A single hop may be undone, so these aren't the activation energies of diffusion. A hop is a site's lowest of its sort in r²SCAN, even where the defect would sooner ionise. A site has no value where none of that sort was converged, and may have none where its search suggests a lower one, so those that have one needn't be typical. Nor has it one in a method in which the hop is shallow, with a filled level at its start or a counted saddle over the conduction edge or within 0.3 eV of it. Two sites of a cell that give the same values, as where they lead to one form, count once. The methods share their sites, so they can agree on a difference that is only the sites' scatter, and the margin is only about one standard error of a difference. Against the RPA at the same structures, 36 barriers of defects with H were on average 12% lower in r²SCAN, and 7 to 8% in HSE06 and DD-PBE0, while HISS's scattered by 12%. For 24 of bare vacancies, the root mean square difference was 5% in HSE06 and DD-PBE0, 10% in r²SCAN and 14% in HISS. Converged again in cells eight times as large, in r²SCAN at the lower cutoff, 61 barriers moved by 0.10 eV (root mean square; 12% of their mean), and most where the defect rearranges the film widely. Nine more had saddles whose filled level lay over r²SCAN's conduction edge or within 0.3 eV of it, and at least four of those ionised. Even with their electrons kept at the defect, the nine fell by 25% on average (17% in HSE06 at those structures), and two by over 75%. We found no measured barrier or rate that is known to be this defect's, so these values are unchecked. Models of films' anneals and transistors' drift that were built on like calculations have missed their tests against measurements."], "members": [{"member": "In:Ga:Zn = 4:1:1, cooled at 10 K/ps", "note": "Over 9 of 28 sites, with a standard error of about 0.24. In r²SCAN the defect would probably ionise first at 8 of them, and the hop is shallow at 8 of them, where a larger cell would probably lower its barrier.", "DD-PBE0": 1.57}, {"member": "In:Ga:Zn = 3:2:1, cooled at 10 K/ps", "note": "Over 15 of 32 sites, with a standard error of about 0.14. In r²SCAN the defect would probably ionise first at 14 of them, and the hop is shallow at 10 of them, where a larger cell would probably lower its barrier.", "DD-PBE0": 1.51}, {"member": "In:Ga:Zn = 2:3:1, cooled at 10 K/ps", "note": "Over 17 of 32 sites, with a standard error of about 0.12. In r²SCAN the defect would probably ionise first at 16 of them, and the hop is shallow at 13 of them, where a larger cell would probably lower its barrier.", "DD-PBE0": 1.94, "HISS": 2.2}, {"member": "In:Ga:Zn = 1:4:1, cooled at 10 K/ps", "note": "Over 20 of 32 sites, with a standard error of about 0.15. In r²SCAN the defect would probably ionise first at 17 of them, and the hop is shallow at 12 of them, where a larger cell would probably lower its barrier.", "DD-PBE0": 2.04, "HISS": 2.29}, {"member": "In:Ga:Zn = 0:5:1, cooled at 10 K/ps", "note": "Over 29 of 32 sites, with a standard error of about 0.10. In r²SCAN the defect would probably ionise first at 25 of them, and the hop is shallow at 19 of them, where a larger cell would probably lower its barrier.", "DD-PBE0": 2.12}], "agreement": {"margin": 0.34, "HISS against DD-PBE0": {"on_each_member's_sign": {"agree": 2, "disagree": 0}, "on_each_pair's_order": {"agree": 0, "disagree": 0, "too_close_to_tell": 1}, "mean_difference": 0.255, "mean_absolute_difference_as_percent_of_the_mean_size": 12.8, "mean_absolute_difference_in_changes_between_members_as_percent_of_their_mean_size": null}}}, {"quantity": "the mean over sites of log10 of the rate per second of the lowest hop found at charge 0 (the vacancy moves), at 400 °C", "methods_and_checks": ["Plane-wave PAW DFT, in periodic amorphous cells of about 72 metal atoms that a learned potential quenched and r²SCAN relaxed. r²SCAN found the structures, and the hybrids are single points there. DD-PBE0 has 1/ε∞ of exact exchange, and HISS is a double range-separated hybrid. \"HSE06, relaxed\" is no single point, but has each structure converged again in HSE06. At each charge DFT relaxed starting structures about the site, and for a full shell that stayed there a learned potential proposed more. The lowest form at the site was taken, which needn't be the lowest in the cell. Where hops were searched, it then settled, step by step, into any lower minimum that it reaches with its electrons kept, either over less than 0.2 eV or, if that minimum is no hop away, by a way no higher than its lowest hop. Values are for the settled form unless they say otherwise. A vacancy lies at that O site of the perfect film which is left over when all O are matched to those by the least movement, so it can move while trapped electrons stay on some of the same metals. An ionised one often settles at another site, and its main level then includes that move. Annealing, which wasn't done, would let an ionised one find lower sites and the glass close up further about it, and so raise its levels. A hop moves an O or H by over 1.5 Å to another site, or changes what an H is bonded to. It keeps any trapped electrons at every minimum and saddle on its way, and in r²SCAN has a barrier back of at least 0.15 eV. Its barrier is r²SCAN's highest saddle over the start, with no zero-point energy or correction for images. Where it has several, those within 0.1 eV of that one were tested too, and some lower ones, as where its prefactor is large. Its rate adds the waiting time over any of them that lengthens the wait by a quarter or more in some method. An untested one may still be the slowest. A rate is along that one way, and counts no time in any minimum but the start. A hop's end may fall further. A single hop may be undone, so these aren't the activation energies of diffusion. A hop is a site's lowest of its sort in r²SCAN, even where the defect would sooner ionise. A site has no value where none of that sort was converged, and may have none where its search suggests a lower one, so those that have one needn't be typical. Nor has it one in a method in which the hop is shallow, with a filled level at its start or a counted saddle over the conduction edge or within 0.3 eV of it. Rates are from harmonic transition-state theory with quantum modes and no thermal expansion, times Skodje and Truhlar's tunnelling factor for a parabolic barrier. A prefactor is one saddle's rate divided by exp(−barrier/kT), so it includes the zero-point energy, which the barrier leaves out. Every method's rate has r²SCAN's prefactor, in which any other mode within 15 cm⁻¹ of zero counts as 15. Two sites of a cell that give the same values, as where they lead to one form, count once. The methods share their sites, so they can agree on a difference that is only the sites' scatter, and the margin is only about one standard error of a difference. Against the RPA at the same structures, 36 barriers of defects with H were on average 12% lower in r²SCAN, and 7 to 8% in HSE06 and DD-PBE0, while HISS's scattered by 12%. For 24 of bare vacancies, the root mean square difference was 5% in HSE06 and DD-PBE0, 10% in r²SCAN and 14% in HISS. Converged again in cells eight times as large, in r²SCAN at the lower cutoff, 61 barriers moved by 0.10 eV (root mean square; 12% of their mean), and most where the defect rearranges the film widely. Nine more had saddles whose filled level lay over r²SCAN's conduction edge or within 0.3 eV of it, and at least four of those ionised. Even with their electrons kept at the defect, the nine fell by 25% on average (17% in HSE06 at those structures), and two by over 75%. We found no measured barrier or rate that is known to be this defect's, so these values are unchecked. Models of films' anneals and transistors' drift that were built on like calculations have missed their tests against measurements."], "members": [{"member": "In:Ga:Zn = 4:1:1, cooled at 10 K/ps", "note": "Over 8 of 28 sites, with a standard error of about 1.45. In r²SCAN the defect would probably ionise first at 7 of them, and the hop is shallow at 7 of them, where a larger cell would probably lower its barrier.", "DD-PBE0": 3.0}, {"member": "In:Ga:Zn = 3:2:1, cooled at 10 K/ps", "note": "Over 15 of 32 sites, with a standard error of about 1.01. In r²SCAN the defect would probably ionise first at 14 of them, and the hop is shallow at 10 of them, where a larger cell would probably lower its barrier.", "DD-PBE0": 2.4}, {"member": "In:Ga:Zn = 2:3:1, cooled at 10 K/ps", "note": "Over 17 of 32 sites, with a standard error of about 0.96. In r²SCAN the defect would probably ionise first at 16 of them, and the hop is shallow at 13 of them, where a larger cell would probably lower its barrier.", "DD-PBE0": -0.4, "HISS": -2.3}, {"member": "In:Ga:Zn = 1:4:1, cooled at 10 K/ps", "note": "Over 20 of 32 sites, with a standard error of about 1.04. In r²SCAN the defect would probably ionise first at 17 of them, and the hop is shallow at 12 of them, where a larger cell would probably lower its barrier.", "DD-PBE0": -1.0, "HISS": -2.9}, {"member": "In:Ga:Zn = 0:5:1, cooled at 10 K/ps", "note": "Over 29 of 32 sites, with a standard error of about 0.69. In r²SCAN the defect would probably ionise first at 25 of them, and the hop is shallow at 19 of them, where a larger cell would probably lower its barrier.", "DD-PBE0": -1.5}], "agreement": {"margin": 2.05, "HISS against DD-PBE0": {"on_each_member's_sign": {"agree": 0, "disagree": 0, "too_close_to_tell": 2}, "on_each_pair's_order": {"agree": 0, "disagree": 0, "too_close_to_tell": 1}, "mean_difference": -1.9, "mean_absolute_difference_as_percent_of_the_mean_size": null, "mean_absolute_difference_in_changes_between_members_as_percent_of_their_mean_size": null}}}]}